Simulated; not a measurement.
{"formula": "Hf5Co2In4", "space_group": "Pbam", "property": "electric field gradients and quadrupole couplings", "method": {"name": "r²SCAN", "program": "dft", "known_error": "In our tests on 74 crystals, none a known magnet or with a U, 83 quadrupole couplings lay typically 10% from the measured ones, but small ones can be far off, and in four salts with nearly degenerate d orbitals Fe's Mössbauer splittings were mostly 1.6 to 3 times too large."}, "notes": ["The gradients are for atoms at rest. Vzz is the tensor's principal value of largest size. A coupling is the size of eQVzz/h, for the isotope's tabulated quadrupole moment Q (Stone, IAEA, INDC(NDS)-0833, 2021). A site's number counts its element's sites in the structure's order.", "Spin–orbit coupling is left out, which can move the gradients at and beside Hf and In. In our tests it moved some heavy elements' by next to nothing, and Bi's in Bi₂Se₃ by over half.", "The gradients are those of the magnetic state, whose order, uneven filling of the orbitals or slight distortion can give a site a gradient or an asymmetry that the structure's symmetry forbids. Where it makes a site's atoms differ, the largest is given. An NQR line leaves out the hyperfine field of that order, which would split it.", "The remaining notes are on the crystal's structure and ground state.", "r²SCAN can give a metal moments that are too large, or that the real one lacks, and can choose the wrong order."], "caution": "Some of these results are doubtful; see the notes after them.", "values": {"sites": {"Hf1": {"Vzz_1e21_V_per_m2": 17.8, "asymmetry": 0.1, "isotope": "177Hf", "quadrupole_coupling_size_MHz": 1449, "highest_NQR_line_MHz": 310}, "Hf2": {"Vzz_1e21_V_per_m2": -9.59, "asymmetry": 0.68, "isotope": "177Hf", "quadrupole_coupling_size_MHz": 782, "highest_NQR_line_MHz": 159}, "Hf3": {"Vzz_1e21_V_per_m2": 28.3, "asymmetry": 0.07, "isotope": "177Hf", "quadrupole_coupling_size_MHz": 2304, "highest_NQR_line_MHz": 493}, "Co": {"Vzz_1e21_V_per_m2": 4.89, "asymmetry": 0.32, "isotope": "59Co", "quadrupole_coupling_size_MHz": 49.7, "highest_NQR_line_MHz": 10.5}, "In1": {"Vzz_1e21_V_per_m2": -11.0, "asymmetry": 0.45, "Vzz_axis": "towards a neighbouring Co", "isotope": "115In", "quadrupole_coupling_size_MHz": 205, "highest_NQR_line_MHz": 33.6}, "In2": {"Vzz_1e21_V_per_m2": -10.1, "asymmetry": 0.17, "Vzz_axis": "towards a neighbouring Co", "isotope": "115In", "quadrupole_coupling_size_MHz": 188, "highest_NQR_line_MHz": 31.3}}}, "structure": {"cell": {"a": 7.487, "b": 17.159, "c": 3.287}, "sites": [["Hf", "2a", 0, 0, 0], ["Hf", "4g", 0.1415, 0.4154, 0], ["Hf", "4g", 0.2321, 0.723, 0], ["Co", "4h", 0.0545, 0.3052, 0.5], ["In", "4h", 0.0528, 0.8488, 0.5], ["In", "4h", 0.1928, 0.5671, 0.5]], "relaxed_in": "r²SCAN", "starting_structure": "a guess, made by putting other elements into another crystal's structure, and relaxing or resizing it with learned potentials"}, "ground_state": {"method": "r²SCAN", "program": "dft", "energy_above_hull_meV_per_atom": 0, "magnetic_order": "antiferromagnetic"}, "notes_on_the_results": {"notes": ["By Löwdin's projections, In1's p orbital along the axis of Vzz holds 0.95 electrons, and the two across it 0.78 each on average; In2's p orbital along the axis of Vzz holds 0.93 electrons, and the two across it 0.78 each on average. These counts move charge from anions to cations, so they compare only between sites with like neighbours, and to about 0.03 electron. In our tests an imbalance of under 0.2 electron followed the gradient poorly.", "At Hf1, Hf2, Hf3 and Co, a coarser mesh of k-points may change the gradient by up to a quarter, or by 0.04 × 10²¹ V/m² where it is small."]}, "run_times": {"this_property": ["r²SCAN single point with electric field gradients, 2 runs (22 atoms, spin-polarised): 5.3 min (220 k-points) and 10 min (462 k-points) on 16 vCPUs (Intel Xeon).", "r²SCAN single point (22 atoms, 220 k-points, spin-polarised): 8.7 min on 16 vCPUs (Intel Xeon).", "Together these used 6.5 vCPU-hours."]}}